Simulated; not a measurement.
{"formula": "C16H16N2S2", "space_group": "P-1", "property": "electric field gradients and quadrupole couplings", "method": {"name": "r²SCAN+rVV10", "program": "dft", "known_error": "In our tests on 74 crystals, 83 quadrupole couplings of various elements lay typically 10% from the measured ones, and within 25% four times in five, though small ones can be far off."}, "notes": ["The gradients are for atoms at rest. Vzz is the tensor's principal value of largest size. A coupling is the size of eQVzz/h, for the isotope's tabulated quadrupole moment Q (Stone, IAEA, INDC(NDS)-0833, 2021). A site's number counts its element's sites in the structure's order.", "Our tests had no ²H, and no ¹⁴N in a molecule. Where water or a CH₃, NH₃ or NH₄ group turns, a measured coupling is an average, and can be far smaller.", "The remaining notes are on the crystal's structure and ground state.", "In a crystal of molecules, the gap in r²SCAN+rVV10 was typically 35 to 45% narrower than by G₀W₀ in our tests."], "caution": "Some of these results are doubtful; see the notes after them.", "values": {"sites": {"C1": {"Vzz_1e21_V_per_m2": 3.48, "asymmetry": 0.46}, "C2": {"Vzz_1e21_V_per_m2": 3.47, "asymmetry": 0.45}, "C3": {"Vzz_1e21_V_per_m2": 2.15, "asymmetry": 0.75}, "C4": {"Vzz_1e21_V_per_m2": 2.99, "asymmetry": 0.18}, "C5": {"Vzz_1e21_V_per_m2": 2.12, "asymmetry": 0.76}, "C6": {"Vzz_1e21_V_per_m2": 3.12, "asymmetry": 0.19}, "C7": {"Vzz_1e21_V_per_m2": 3.17, "asymmetry": 0.46}, "C8": {"Vzz_1e21_V_per_m2": 3.17, "asymmetry": 0.45}, "C9": {"Vzz_1e21_V_per_m2": 2.85, "asymmetry": 0.22}, "C10": {"Vzz_1e21_V_per_m2": 3.02, "asymmetry": 0.07}, "C11": {"Vzz_1e21_V_per_m2": 2.79, "asymmetry": 0.21}, "C12": {"Vzz_1e21_V_per_m2": 3.09, "asymmetry": 0.07}, "C13": {"Vzz_1e21_V_per_m2": 3.11, "asymmetry": 0.05}, "C14": {"Vzz_1e21_V_per_m2": 3.28, "asymmetry": 0.09}, "C15": {"Vzz_1e21_V_per_m2": 2.97, "asymmetry": 0.11}, "C16": {"Vzz_1e21_V_per_m2": 3.31, "asymmetry": 0.08}, "H1": {"Vzz_1e21_V_per_m2": 2.91, "asymmetry": 0.2, "isotope": "2H", "quadrupole_coupling_size_MHz": 0.201, "highest_NQR_line_MHz": 0.161}, "H2": {"Vzz_1e21_V_per_m2": 2.9, "asymmetry": 0.06, "isotope": "2H", "quadrupole_coupling_size_MHz": 0.201, "highest_NQR_line_MHz": 0.154}, "H3": {"Vzz_1e21_V_per_m2": 3.04, "asymmetry": 0.18, "isotope": "2H", "quadrupole_coupling_size_MHz": 0.21, "highest_NQR_line_MHz": 0.167}, "H4": {"Vzz_1e21_V_per_m2": 2.91, "asymmetry": 0.05, "isotope": "2H", "quadrupole_coupling_size_MHz": 0.201, "highest_NQR_line_MHz": 0.153}, "H5": {"Vzz_1e21_V_per_m2": 2.69, "asymmetry": 0.07, "isotope": "2H", "quadrupole_coupling_size_MHz": 0.186, "highest_NQR_line_MHz": 0.143}, "H6": {"Vzz_1e21_V_per_m2": 2.69, "asymmetry": 0.07, "isotope": "2H", "quadrupole_coupling_size_MHz": 0.186, "highest_NQR_line_MHz": 0.143}, "H7": {"Vzz_1e21_V_per_m2": 2.93, "asymmetry": 0.07, "isotope": "2H", "quadrupole_coupling_size_MHz": 0.202, "highest_NQR_line_MHz": 0.155}, "H8": {"Vzz_1e21_V_per_m2": 2.78, "asymmetry": 0.07, "isotope": "2H", "quadrupole_coupling_size_MHz": 0.192, "highest_NQR_line_MHz": 0.148}, "H9": {"Vzz_1e21_V_per_m2": 2.91, "asymmetry": 0.08, "isotope": "2H", "quadrupole_coupling_size_MHz": 0.201, "highest_NQR_line_MHz": 0.155}, "H10": {"Vzz_1e21_V_per_m2": 2.7, "asymmetry": 0.07, "isotope": "2H", "quadrupole_coupling_size_MHz": 0.187, "highest_NQR_line_MHz": 0.143}, "H11": {"Vzz_1e21_V_per_m2": 2.69, "asymmetry": 0.07, "isotope": "2H", "quadrupole_coupling_size_MHz": 0.186, "highest_NQR_line_MHz": 0.143}, "H12": {"Vzz_1e21_V_per_m2": 2.86, "asymmetry": 0.05, "isotope": "2H", "quadrupole_coupling_size_MHz": 0.198, "highest_NQR_line_MHz": 0.151}, "H13": {"Vzz_1e21_V_per_m2": 2.88, "asymmetry": 0.06, "isotope": "2H", "quadrupole_coupling_size_MHz": 0.199, "highest_NQR_line_MHz": 0.152}, "H14": {"Vzz_1e21_V_per_m2": 2.9, "asymmetry": 0.06, "isotope": "2H", "quadrupole_coupling_size_MHz": 0.201, "highest_NQR_line_MHz": 0.153}, "H15": {"Vzz_1e21_V_per_m2": 2.86, "asymmetry": 0.05, "isotope": "2H", "quadrupole_coupling_size_MHz": 0.197, "highest_NQR_line_MHz": 0.15}, "H16": {"Vzz_1e21_V_per_m2": 2.88, "asymmetry": 0.05, "isotope": "2H", "quadrupole_coupling_size_MHz": 0.199, "highest_NQR_line_MHz": 0.152}, "N1": {"Vzz_1e21_V_per_m2": -6.04, "asymmetry": 0.35, "Vzz_axis": "at 88° to the line to its nearest atom, an H", "isotope": "14N", "quadrupole_coupling_size_MHz": 2.99, "highest_NQR_line_MHz": 2.5}, "N2": {"Vzz_1e21_V_per_m2": -5.88, "asymmetry": 0.38, "Vzz_axis": "at 90° to the line to its nearest atom, an H", "isotope": "14N", "quadrupole_coupling_size_MHz": 2.91, "highest_NQR_line_MHz": 2.45}, "S1": {"Vzz_1e21_V_per_m2": -19.0, "asymmetry": 0.92, "isotope": "33S", "quadrupole_coupling_size_MHz": 31.8, "highest_NQR_line_MHz": 18.0}, "S2": {"Vzz_1e21_V_per_m2": -18.5, "asymmetry": 0.97, "isotope": "33S", "quadrupole_coupling_size_MHz": 31.0, "highest_NQR_line_MHz": 17.8}}}, "structure": {"cell": {"a": 8.583, "b": 9.204, "c": 10.257, "alpha": 106.85, "beta": 98.86, "gamma": 102.45}, "sites": [["C", "2i", 0.0219, 0.2835, 0.3524], ["C", "2i", 0.0553, 0.7052, 0.1662], ["C", "2i", 0.0996, 0.254, 0.8683], ["C", "2i", 0.1012, 0.1306, 0.9214], ["C", "2i", 0.15, 0.8001, 0.6586], ["C", "2i", 0.1855, 0.9254, 0.607], ["C", "2i", 0.201, 0.4386, 0.2451], ["C", "2i", 0.2175, 0.6109, 0.3277], ["C", "2i", 0.2469, 0.3426, 0.8551], ["C", "2i", 0.2475, 0.0976, 0.9626], ["C", "2i", 0.2792, 0.7498, 0.7151], ["C", "2i", 0.3462, 0.9986, 0.6118], ["C", "2i", 0.3932, 0.3098, 0.8969], ["C", "2i", 0.3938, 0.188, 0.9512], ["C", "2i", 0.4399, 0.8211, 0.7166], ["C", "2i", 0.4739, 0.9457, 0.6653], ["H", "2i", -0.0034, 0.6759, 0.3429], ["H", "2i", -0.0142, 0.0613, 0.9284], ["H", "2i", 0.0438, 0.6977, 0.8406], ["H", "2i", 0.086, 0.966, 0.5652], ["H", "2i", 0.2014, 0.4248, 0.136], ["H", "2i", 0.2252, 0.625, 0.4378], ["H", "2i", 0.2473, 0.4403, 0.8164], ["H", "2i", 0.2476, 0.0004, 1.0024], ["H", "2i", 0.2532, 0.6503, 0.7523], ["H", "2i", 0.3046, 0.4047, 0.2918], ["H", "2i", 0.3297, 0.6852, 0.3175], ["H", "2i", 0.3713, 0.098, 0.5743], ["H", "2i", 0.4003, -0.0024, 0.3314], ["H", "2i", 0.4613, 0.2212, 0.2426], ["H", "2i", 0.5078, 0.379, 0.8878], ["H", "2i", 0.5083, 0.1619, 0.9824], ["N", "2i", 0.0489, 0.3341, 0.2467], ["N", "2i", 0.0785, 0.6636, 0.2799], ["S", "2i", 0.1701, 0.3158, 0.4938], ["S", "2i", 0.1903, 0.7086, 0.0638]], "relaxed_in": "r²SCAN+rVV10", "starting_structure": "a measured one from the Crystallography Open Database"}, "ground_state": {"method": "r²SCAN+rVV10", "program": "dft", "energy_above_hull_meV_per_atom": 161, "magnetic_order": "none"}, "notes_on_the_results": {"notes": ["By Löwdin's projections, N1's p orbital along the axis of Vzz holds 1.53 electrons, and the two across it 1.24 each on average; N2's p orbital along the axis of Vzz holds 1.53 electrons, and the two across it 1.24 each on average. These counts move charge from anions to cations, so they compare only between sites with like neighbours, and to about 0.03 electron. In our tests such counts followed large changes of a gradient, but not always those of about 10%.", "Where the asymmetry is near 1, Vzz's sign and axis say little.", "The remaining notes are on the crystal's structure and ground state.", "Its volume ends 6% smaller than in the measured structure from which it began. The calculation leaves out thermal and zero-point expansion."]}, "run_times": {"this_property": ["r²SCAN+rVV10 single point with electric field gradients (72 atoms, 60 k-points): 28 s on 16 vCPUs (Intel Xeon).", "r²SCAN+rVV10 single point (72 atoms, 60 k-points): 74 s on 16 vCPUs (Intel Xeon).", "Together these used 27 vCPU-minutes."]}}